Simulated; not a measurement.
{"formula": "Sr4V4O11", "space_group": "Pm", "property": "magnetic ordering temperature, exchange couplings and magnons", "method": {"name": "r²SCAN+U (U = 1 eV on V) fit to collinear orders' energies, with a classical Monte Carlo", "program": "The DFT code and UppASD 6.0.2", "known_error": "On oxides and fluorides with a U it was mostly too low, and came within a quarter of the measured ordering temperature for 7 of 9 in our first test but only 1 of 11 in a second, where it gave 0.1 to 2 times the measured one, and it was far too high for a ferromagnetic iodide."}, "notes": ["These values belong to the calculated collinear order, which may well not be the real one, and another order would have others.", "The model leaves out anisotropy, which can hold a collinear order against a small gain.", "The Curie–Weiss temperature is much rougher than an ordering temperature, and can have the wrong sign where couplings compete.", "A coupling's neighbours are the number of such pairs that an atom of its first site has, on average.", "With a U the couplings and magnons may still be too strong. Classical spins order too low, which can hide that in the temperature.", "An element's sites are numbered as they come in the structure.", "The remaining notes are on the crystal's structure and ground state.", "In our tests on oxides, the gap in r²SCAN with a U missed measured ones by 0.5 eV on average, and was about as often too wide as too narrow.", "r²SCAN+U can choose the wrong magnetic order, or give one to a crystal that really has none."], "caution": "Some of these results are doubtful; see the notes after them.", "values": {"curie_temperature_K": null, "mean_field_temperature_K": null, "curie_weiss_temperature_K": 135, "model_keeps_the_order": false, "magnon_bandwidth_meV": null, "mean_spins_with_what_they_induce_μB": {"V1": 2.0, "V2": 1.0, "V3": 1.0, "V4": 2.0}, "chief_couplings": [{"pair": "V3–V4", "distance_Å": 3.7, "neighbours": 1, "J_meV": 17.6}, {"pair": "V3–V4", "distance_Å": 3.88, "neighbours": 1, "J_meV": 5.8}, {"pair": "V3–V4", "distance_Å": 3.92, "neighbours": 1, "J_meV": -25.2}, {"pair": "V1–V2", "distance_Å": 3.85, "neighbours": 1, "J_meV": 22.3}, {"pair": "V1–V2", "distance_Å": 3.85, "neighbours": 1, "J_meV": 13.3}, {"pair": "V1–V2", "distance_Å": 3.93, "neighbours": 1, "J_meV": 16.8}, {"pair": "V1–V2", "distance_Å": 4.03, "neighbours": 1, "J_meV": 9.0}, {"pair": "V2–V4", "distance_Å": 3.86, "neighbours": 2, "J_meV": 14.0}, {"pair": "V1–V3", "distance_Å": 3.86, "neighbours": 2, "J_meV": 7.3}, {"pair": "V1–V4", "distance_Å": 5.39, "neighbours": 2, "J_meV": 2.9}, {"pair": "V1–V4", "distance_Å": 5.49, "neighbours": 2, "J_meV": -2.2}, {"pair": "V1–V4", "distance_Å": 5.53, "neighbours": 2, "J_meV": -5.6}, {"pair": "V1–V4", "distance_Å": 5.57, "neighbours": 2, "J_meV": 2.0}, {"pair": "V2–V2", "distance_Å": 5.53, "neighbours": 2, "J_meV": -7.0}, {"pair": "V2–V2", "distance_Å": 5.55, "neighbours": 2, "J_meV": -6.6}, {"pair": "V4–V4", "distance_Å": 5.53, "neighbours": 2, "J_meV": 1.8}]}, "structure": {"cell": {"a": 5.548, "b": 7.708, "c": 5.529, "beta": 90.72}, "sites": [["Sr", "2c", 0, 0.2295, 0], ["Sr", "2c", 0.4829, 0.2366, 0.5016], ["V", "1a", 0.506, 0, 0.9948], ["V", "1a", 0.9897, 0, 0.5014], ["V", "1b", 0.4586, 0.5, 0.0162], ["V", "1b", 0.9864, 0.5, 0.4824], ["O", "1a", 0.2489, 0, 0.2494], ["O", "1a", 0.2424, 0, 0.7568], ["O", "1a", 0.7413, 0, 0.7447], ["O", "1a", 0.7486, 0, 0.2451], ["O", "1b", 0.1974, 0.5, 0.2078], ["O", "1b", 0.2658, 0.5, 0.7266], ["O", "1b", 0.6924, 0.5, 0.3206], ["O", "2c", 0.5325, 0.2718, 0.98], ["O", "2c", 0.9871, 0.2478, 0.5087]], "relaxed_in": "r²SCAN+U (U = 1 eV on V)", "starting_structure": "a calculated one from the Open Quantum Materials Database"}, "ground_state": {"method": "r²SCAN+U", "program": "dft", "energy_above_hull_meV_per_atom": 31, "magnetic_order": "ferromagnetic", "kind_of_order_is_decided_in_this_method": false}, "notes_on_the_results": {"notes": ["The couplings are from the energies of collinear orders, with the relaxed crystal held. 53 runs were made, in cells of up to 38 atoms, of which 5 are left out, for moments that changed their sizes or directions. The k-meshes have 48 to 90 points.", "They are fitted to E = −Σ J e·e over pairs of unit vectors, so a positive J favours parallel spins. There are 30 couplings, out to 6.7 Å, which take in those of longer bonds. Of the couplings, 14 are too small to tell from none, and taken as none. The fit misses the energies by 0.59 meV per spin, where those energies span 50 meV per spin. So large a misfit could hide weak couplings that matter, so the results are rough. One of the orders lies 3.8 meV per spin below the calculated order.", "All of one atom's couplings add up to: V1 +70.2, V2 +62.2, V3 +12.8, V4 +23.9 meV.", "Cooled in UppASD, the model ends in a spiral or canted state, 6.8 meV per spin below this order. That gain is 24.3% of the cooled state's energy. In that state the V1–V2 pairs at 3.85 Å that are parallel in this order have a mean cosine of +0.54, and the V3–V4 pairs at 3.92 Å that are parallel in this order have a mean cosine of −0.84.", "In a classical Monte Carlo (UppASD) the cooled state orders at 103 K, against 236 K in mean field. Since that state isn't the collinear order that was calculated, neither of its temperatures is given as a value.", "With the same couplings, quantum spins that all had one S would have mean-field and Curie–Weiss temperatures (S + 1)/S times as large as these classical ones. But the model's moments differ in size, and if the real spins do too, no such factor holds.", "The remaining notes are on the crystal's structure and ground state.", "The magnetic order is undecided, since the runs disagree on how the lowest states rank."]}, "run_times": {"this_property": ["r²SCAN+U single point, 53 runs (spin-polarised): from 17 s (19 atoms, 90 k-points) to 70 s (38 atoms, 54 k-points) on 16 vCPUs (AMD EPYC), summing to 45 min.", "UppASD, classical Heisenberg Monte Carlo temperature scan with the model's ground state (4 spins and 22 couplings per cell, supercells of some thousands of spins): 22 s on 16 vCPUs (AMD EPYC).", "Together these used 12 vCPU-hours."]}}